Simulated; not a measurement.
{"formula": "Mn3Ni", "space_group": "Fm-3m", "property": "magnetocrystalline anisotropy and orbital moments", "method": {"name": "r²SCAN with spin–orbit coupling, by second variation with a local stand-in for r²SCAN's exchange–correlation kernel in the spins' response", "program": "dft", "known_error": "We haven't tested its orbital moments against measurements."}, "notes": ["These values belong to the calculated collinear order, which may well not be the real one, and another order would have others.", "Orbital moments are means over a site's atoms, within atomic spheres, in second variation, and positive where parallel to the atom's spin.", "The finest k-mesh has 729 points, with 43 empty bands and a smearing of 0.1 eV.", "The remaining notes are on the crystal's structure and ground state.", "r²SCAN can give a metal moments that are too large, or that the real one lacks, and can choose the wrong order.", "r²SCAN's large moments on Mn made several metals' volumes over 5% too large in our tests."], "caution": "The crystal's structure or ground state is in some doubt; see the notes after the results.", "structure": {"cell": {"a": 5.967}, "sites": [["Mn", "4a", 0, 0, 0], ["Mn", "8c", 0.25, 0.25, 0.25], ["Ni", "4b", 0.5, 0.5, 0.5]], "relaxed_in": "r²SCAN", "starting_structure": "a calculated one from the Alexandria database"}, "values": {"anisotropy_constant_MJ_per_m3": null, "spin_magnetisation_T": 1.02, "orbital_moments_μB": {"spins along a": {"Mn1": 0.007, "Mn2": 0.006, "Ni": 0.045}}}, "ground_state": {"method": "r²SCAN", "program": "dft", "energy_above_hull_meV_per_atom": 28, "magnetic_order": "ferrimagnetic"}, "notes_on_the_results": {"notes": ["In the calculated order, spins are opposed in all of the Mn1–Mn2 pairs at 2.58 Å and in none of the Mn2–Ni pairs at 2.58 Å. An element's sites are numbered as they come in the structure. The real crystal's pattern can be another.", "Spin–orbit coupling is added to the collinear state by second variation. In r²SCAN the spin moments within atomic spheres are Mn1 −3.60, Mn2 3.70, Ni 0.79 μB.", "The crystal and its order are cubic, so to second order in the coupling no direction is favoured. The fourth-order constant that is left isn't calculated. In a metal it is usually some hundredths of a MJ/m³, but can be much more where an atom has a large orbital moment.", "The remaining notes are on the crystal's structure and ground state.", "The crystal's relaxation moved far from the starting structure.", "The crystal's relaxation began in space group I4/mmm with 4 atoms in the primitive cell, and ended within 0.03 Å of the higher symmetry of space group Fm-3m.", "Another structure of this formula, one built by analogy with a form of Mn₃Fe, in space group P4/mmm, lies 21 meV per atom below the crystal."]}, "run_times": {"this_property": ["r²SCAN single point with force-theorem magnetic anisotropy (4 atoms, 9×9×9 k-mesh, spin-polarised): 27 s on 4 vCPUs (Intel Xeon)."]}}